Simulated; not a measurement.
{"formula": "AgTiF6", "space_group": "C2/m", "property": "band gap", "method": {"name": "HSE06, without phonons or spin–orbit coupling", "program": "dft", "known_error": "We have no test on such magnets, and in our tests on 44 magnetic insulators of 3d metals HSE06 missed the measured gap by 0.7 eV on average."}, "notes": ["Whether the gap is direct is judged in the zone of the magnetic cell, which is twice as large as the crystal's primitive cell and folds its bands.", "The remaining notes are on the crystal's structure and ground state.", "r²SCAN+rVV10 can choose the wrong magnetic order, or give one to a crystal that really has none."], "caution": "The crystal's structure or ground state is in some doubt; see the notes after the results.", "values": {"band_gap_eV": 3.11, "gap_type": "indirect", "least_direct_gap_eV": 3.14, "sizes_of_the_largest_moments_within_atomic_spheres_μB": {"Ag": 0.67}}, "structure": {"cell": {"a": 8.528, "b": 5.664, "c": 5.111, "beta": 117.34}, "sites": [["Ag", "2a", 0, 0, 0], ["Ti", "2d", 0, 0.5, 0.5], ["F", "4i", 0.2787, 0, 0.474], ["F", "8j", 0.0759, 0.2642, 0.795]], "relaxed_in": "r²SCAN+rVV10", "starting_structure": "a calculated one from the Alexandria database"}, "ground_state": {"method": "r²SCAN+rVV10", "program": "dft", "energy_above_hull_meV_per_atom": 13, "band_gap_eV": 1.21, "magnetic_order": "antiferromagnetic"}, "notes_on_the_results": {"notes": ["The remaining notes are on the crystal's structure and ground state.", "Another structure of this formula, a measured one (COD 1509334) in space group P-1, lies 13 meV per atom below the crystal."]}, "run_times": {"this_property": ["HSE06 single point with band energies (16 atoms, 30 k-points, bands at 7 k-points, spin-polarised): 50 s on 16 vCPUs (AMD EPYC)."]}}